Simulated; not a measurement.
{"formula": "K2PuHfO6", "space_group": "Fm-3m", "property": "magnetic ground state among collinear orders", "method": {"name": "r²SCAN", "program": "dft", "known_error": "On compounds of Ce, Yb and the actinides in our tests, it told rightly whether a magnet has a net moment or is an antiferromagnet in 29 of 41, and gave moments to 30 of 43 that have no magnetic order."}, "notes": ["The moments are spins alone, and a site's is that within a sphere whose radius is about 0.4 of its atom's shortest bond.", "A partly filled 5f shell has several states in r²SCAN, and a calculation can end in one that is up to 0.1 eV per atom above the lowest, with another gap and another ranking of the magnetic orders.", "The moments on plutonium are the spins alone, without the orbital moment, which opposes the spin and is usually as large or larger. The real moments on plutonium, and their order, may be quite different, or they may vanish.", "r²SCAN puts the filled 5f levels of plutonium too high and the empty ones too low, so the real gap may be much wider than r²SCAN's, as it was by 1.5 to 2 eV in our tests of three dioxides."], "caution": "Some of these results are doubtful; see the notes after them.", "values": {"magnetic_order": "antiferromagnetic", "kind_of_order_is_decided_in_this_method": true, "net_moment_μB_per_formula_unit": 0.0, "site_moments_μB": {"Pu": [2.05, -2.05], "O": [0.06, -0.06]}, "list_of_orders_from_another_structure_or_filling": [{"order": "the ground state's order (spins opposed in half of the Pu–Pu pairs at 5.87 Å)", "energy_meV_per_magnetic_atom": -235}, {"order": "spins opposed in 2/3 of the Pu–Pu pairs at 5.87 Å", "energy_meV_per_magnetic_atom": -12.8}, {"order": "parallel spins", "energy_meV_per_magnetic_atom": 0}, {"order": "no moments", "energy_meV_per_magnetic_atom": 214}]}, "structure": {"cell": {"a": 8.299}, "sites": [["K", "8c", 0.25, 0.25, 0.25], ["Pu", "4a", 0, 0, 0], ["Hf", "4b", 0.5, 0.5, 0.5], ["O", "24e", 0.2492, 0, 0]], "relaxed_in": "r²SCAN", "starting_structure": "a calculated one from the Alexandria database"}, "ground_state": {"method": "r²SCAN", "program": "dft", "energy_above_hull_meV_per_atom": 27}, "notes_on_the_results": {"notes": ["By their coarse meshes of k-points, the list's energies can be several meV off.", "Spins are opposed in half of the Pu–Pu pairs at 5.87 Å and in all at 8.30 Å. The spins form alternating (111) layers, 4.8 Å apart.", "This is the lowest state found from eight collinear starts. The list's distances and energies, per Pu, are from rougher runs with fewer k-points, on the structure to which parallel spins first relaxed. With the two compared states relaxed and with the full k-points, this state lies 6.3 meV per Pu below parallel spins. In the list, the states at −12.8 and 0 are metals.", "The starting structure's symmetry leaves electrons in a partly filled degenerate level, which this order's lower symmetry splits. Parallel spins weren't found with the same distortion, so the small difference between the two may hold more than a coupling of the spins.", "Spin–orbit coupling, which the search of orders leaves out, splits an f shell's levels by itself, so the real crystal may gain nothing by distorting.", "In its magnetic order, a distortion strains the crystal by up to 0.5%, which is averaged out in the structure that is given.", "The list is from before parallel spins gained 230 meV per Pu, so its differences hold much of that gain, and aren't couplings of the spins.", "Its bands and formation energy have no values with spin–orbit coupling, since the further runs for that didn't find the crystal's gap again, even without the coupling.", "The sizes of their spin moments in μB with the coupling, and in brackets without it, are: Pu 1.87 (2.04 to 2.16)."]}}